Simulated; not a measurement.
{"formula": "SrSnAs", "space_group": "P4/nmm", "property": "optical response and colour of a metal", "method": {"name": "r²SCAN+rVV10", "program": "dft", "known_error": "In our tests on 21 metals, its reflectance near 633 nm missed the measured one by 4 percentage points in the median, but by 19 to 28 in copper, TiN and AuAl₂, and in an earlier test by 38 in VN."}, "notes": ["The spectrum is that of independent particles, without local fields or spin–orbit coupling. The free electrons' damping isn't calculated, but taken as 0.1 eV. The transitions between bands are smeared by 0.1 eV, and their lifetimes, which would smooth peaks and dips, are left out.", "A reflectance is a flat surface's at normal incidence, and the colour is that of its mirror reflection in daylight. They and ε are means over polarisations. The film is free-standing and has that mean ε, and the sunlight is AM1.5G. The sphere is far smaller than the wavelength, and a value for a range is a mean over photon energy. The dip is the lowest clear local minimum from 390 to 750 nm, and its place is only rough.", "The lowest plasmon is taken as the first energy at which ε₁ rises through zero with an ε₂ under 2, or under 5 if that zero is sharp. The strongest peak of energy loss can lie far higher. Over 8 eV ε₁ often grazes zero, so the plasmon can be many eV wide, and another zero could have counted. Its energy hasn't been tested against measurement."], "structure": {"origin_choice": 2, "cell": {"a": 4.428, "c": 9.109}, "sites": [["Sr", "2c", 0.25, 0.25, 0.1707], ["Sn", "2c", 0.25, 0.25, 0.5484], ["As", "2c", 0.25, 0.25, 0.8283]], "relaxed_in": "r²SCAN+rVV10", "starting_structure": "a calculated one, made by putting other elements into a structure from the Materials Project or the Crystallography Open Database and relaxing it with the learned potential PET-OMat"}, "values": {"unscreened_plasma_energy_of_free_electrons_eV": 4.04, "least_unscreened_plasma_energy_over_polarisations_eV": 1.96, "polarisation_of_plasmon_and_onset": "across c", "lowest_plasmon_eV": 12.55, "interband_onset_eV": null, "reflectance_percent": {"450 nm": 31, "550 nm": 42, "633 nm": 47, "650 nm": 45}, "permittivity_at_633_nm": {"ε1": 5.2, "ε2": 10}, "dip_in_reflectance": {"wavelength_nm": 740, "reflectance_percent": 38}, "interband_ε2": {"0.5 eV": 2.6, "0.75 eV": 2.1, "1 eV": 2.6, "1.25 eV": 7.8, "1.5 eV": 8.9, "2 eV": 10, "3 eV": 9.0, "5 eV": 9.1}, "colour_CIELAB": {"L*": 71, "a*": 0, "b*": 13, "C*": 13}, "sunlight_absorbed_by_an_opaque_piece_percent": 55, "daylight_through_a_10_nm_film_percent": 42, "width_of_hyperbolic_range_eV": 0.42, "absorption_of_a_small_sphere_in_water_um2_per_um3": {"400 to 700 nm": 22, "700 to 1350 nm": 9.8}, "mean_interband_ε2_from_800_to_2500_nm": 4.9}, "ground_state": {"method": "r²SCAN+rVV10", "program": "dft", "energy_above_hull_meV_per_atom": 0, "magnetic_order": "none"}, "notes_on_the_results": {"notes": ["The free electrons' plasma energy is 4.04 eV (4.8 across c and 2.0 along c). The plasmon is given for light polarised across c, where the crystal conducts best. That polarisation's ε₁ first rises through zero at 1.14 eV, but with an ε₂ of 6.9 that is too damped to count as a plasmon. The lowest zero that is sharp, or has little loss, is the plasmon at 12.55 eV.", "Up to 8 eV, the mean ε₂ of the transitions between bands has local peaks of 10 at 1.4 eV, 10 at 2.0 eV and 11 at 4.4 eV. For light polarised across c, the ε₂ of the transitions between bands is already over 1 at 0.3 eV, the lowest energy that is looked at, so no onset is given. But it falls under 1 higher up. Counting only energies below 5 eV, it stays there longest from 0.65 eV, and that stretch ends at 0.90 eV. A clear window, in which it stays under 1 just above the plasmon, is looked for only where the plasmon lies under 5 eV.", "At 633 nm, by axis, ε is −2.2 + 11i across c and 20 + 8.3i along c. Depending on the polarisation, it reflects 49% across c and 43% along c, a contrast of 6 points.", "Between 0.5 and 5 eV, a small sphere of it in water absorbs with its most prominent peak at 1.05 eV, where its cross-section for each volume is 17 μm² per μm³ and ε is −4.2 + 4.5i for the polarisation that absorbs most. By 5 eV that cross-section has risen further, to 48. The sphere's plasmon needs ε₁ near −3.5 and a small ε₂.", "From 0.62 eV to 1.04 eV the crystal is hyperbolic: ε₁ is negative for one polarisation and positive for another, and in both larger in size than ε₂. The loss matters least at 0.97 eV, where ε is −9.2 + 3.9i across c and 11 + 4.8i along c. Its lower end is set by the positive ε₁, and just beyond it ε is 6.6 + 6.8i along c. Its upper end is set by the negative ε₁, and just beyond it ε is −4.2 + 4.5i across c."]}, "run_times": {"this_property": ["r²SCAN+rVV10 single point with independent-particle optics (6 atoms, 384 k-points, 59 empty bands): 6.2 min on 4 vCPUs (AMD EPYC)."]}}